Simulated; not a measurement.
{"series": "Capture at the (+2/+1) level of Si_Al in α-Al₂O₃, alone and with a neighbouring defect", "what_changes": "the neighbour", "about": "These values are gathered from the members' own records, and the series may have further members that aren't given here. A pair of members is compared in the methods that have both. The methods disagree on it if two put it in opposite orders, each by more than any stated margin, and it's otherwise too close to tell if one is within that margin. Signs are counted likewise. A percentage is null where the mean size is within the margin. Agreement between methods doesn't show that they're right.", "quantities": [{"quantity": "the level above the valence band, in eV", "methods_and_checks": ["DFT, in supercells of 120 to 224 sites, with the screened hybrid HSE06, r²SCAN with 1/ε∞ of exact exchange (DD-r²SCAN), the middle-range hybrid HISS and plain r²SCAN. Each has its own band edges and its own curves, along the line between the two charges' minima. A small v is a vacancy. HSE06's levels passed their lab check, missing 55 measured ones, mostly in Si, Ge and GaN, by 0.13 eV on average (10% of the gap), while HISS's and r²SCAN's failed it. HSE06's differences within a host missed by 0.14 eV, nearly their own mean size, its only three in oxides were about 0.4 eV too shallow, and no gate oxide or silicon nitride was checked."], "members": [{"member": "Si_Al–v_Al", "note": "Its own record has further notes. It's outside the gap in r²SCAN. The search for starts, in HSE06 or r²SCAN, met a state well under its own lowest Si_Al–v_Al(+2), at this charge or another, in which the host had rearranged further or another defect had formed. That state wasn't taken as a start.", "HSE06": 0.48, "DD-r²SCAN": 1.18, "HISS": 0.98, "r²SCAN": -0.54}, {"member": "Si_Al–v_O", "note": "Its own record has further notes.", "HSE06": 3.4, "DD-r²SCAN": 4.63, "HISS": 4.16, "r²SCAN": 2.63}, {"member": "C_Al–Si_Al", "note": "Its own record has further notes. In C_Al–Si_Al(+1), C has left its site.", "HSE06": 4.39, "DD-r²SCAN": 5.37, "HISS": 5.01, "r²SCAN": 3.47}, {"member": "C_O–Si_Al", "note": "Its own record has further notes.", "HSE06": 2.46, "DD-r²SCAN": 3.34, "HISS": 3.0, "r²SCAN": 1.5}, {"member": "N_O–Si_Al", "note": "Its own record has further notes. It's outside the gap in r²SCAN.", "HSE06": 0.83, "DD-r²SCAN": 1.57, "HISS": 1.29, "r²SCAN": -0.16}, {"member": "Si_Al–O_i", "note": "Its own record has further notes.", "HSE06": 0.76, "DD-r²SCAN": 1.68, "HISS": 1.17, "r²SCAN": 0.16}, {"member": "Si_Al–Si_Al", "note": "+1 is never the stable charge. Its own record has further notes.", "HSE06": 6.86, "DD-r²SCAN": 7.89, "HISS": 7.58, "r²SCAN": 5.98}, {"member": "Ca_Al–Si_Al", "note": "Its own record has further notes. It's outside the gap in r²SCAN.", "HSE06": 0.37, "DD-r²SCAN": 1.36, "r²SCAN": -0.21}, {"member": "Si_Al–Zn_Al", "note": "Its own record has further notes. It's outside the gap in r²SCAN.", "HSE06": 0.26, "DD-r²SCAN": 1.16, "HISS": 0.63, "r²SCAN": -0.16}, {"member": "Ge_Al–Si_Al", "note": "+1 is never the stable charge. Its own record has further notes.", "HSE06": 5.42, "DD-r²SCAN": 6.65, "HISS": 6.23, "r²SCAN": 4.56}, {"member": "Si_Al–Zr_Al", "note": "+1 is never the stable charge. Its own record has further notes.", "HSE06": 5.56, "DD-r²SCAN": 6.55, "HISS": 6.15, "r²SCAN": 4.82}, {"member": "La_Al–Si_Al", "note": "Its own record has further notes. It's outside the gap in r²SCAN.", "HSE06": 0.49, "DD-r²SCAN": 1.46, "HISS": 0.92, "r²SCAN": -0.06}]}, {"quantity": "the mean of the two charges' relaxation energies, in eV", "methods_and_checks": ["DFT, in supercells of 120 to 224 sites, with the screened hybrid HSE06, r²SCAN with 1/ε∞ of exact exchange (DD-r²SCAN), the middle-range hybrid HISS and plain r²SCAN. Each has its own band edges and its own curves, along the line between the two charges' minima. A small v is a vacancy. These missed their lab check: 20 in HSE06, mostly in GaN, were too large by 0.17 eV on average (53% of their mean), as an offset and not a factor, though changes within a host were good to 28%."], "members": [{"member": "Si_Al–v_Al", "note": "Its own record has further notes.", "HSE06": 3.18, "DD-r²SCAN": 3.68, "HISS": 3.9}, {"member": "Si_Al–v_O", "note": "Its own record has further notes.", "HSE06": 1.76, "DD-r²SCAN": 1.83, "HISS": 1.87, "r²SCAN": 1.72}, {"member": "C_Al–Si_Al", "note": "Its own record has further notes. In C_Al–Si_Al(+1), C has left its site.", "HSE06": 2.06, "DD-r²SCAN": 2.21, "HISS": 2.17}, {"member": "C_O–Si_Al", "note": "Its own record has further notes.", "HSE06": 3.54, "DD-r²SCAN": 3.81, "HISS": 3.89, "r²SCAN": 3.28}, {"member": "N_O–Si_Al", "note": "Its own record has further notes. r²SCAN's rests on an extended curve.", "HSE06": 3.55, "DD-r²SCAN": 3.91, "HISS": 4.08, "r²SCAN": 2.92}, {"member": "Si_Al–O_i", "note": "Its own record has further notes. r²SCAN's rests on an extended curve.", "HSE06": 1.39, "DD-r²SCAN": 1.57, "HISS": 1.59, "r²SCAN": 1.18}, {"member": "Si_Al–Si_Al", "note": "+1 is never the stable charge. Its own record has further notes. HSE06's, DD-r²SCAN's, HISS's and r²SCAN's rest on an extended curve.", "HSE06": 2.54, "DD-r²SCAN": 2.92, "HISS": 2.93, "r²SCAN": 2.44}, {"member": "Ca_Al–Si_Al", "note": "Its own record has further notes. HSE06's and r²SCAN's rest on an extended curve.", "HSE06": 1.47, "DD-r²SCAN": 1.72, "HISS": 1.68, "r²SCAN": 0.74}, {"member": "Si_Al–Zn_Al", "note": "Its own record has further notes. r²SCAN's rests on an extended curve.", "HSE06": 0.79, "DD-r²SCAN": 1.4, "HISS": 1.36, "r²SCAN": 0.61}, {"member": "Ge_Al–Si_Al", "note": "+1 is never the stable charge. Its own record has further notes. r²SCAN's rests on an extended curve.", "HSE06": 1.99, "DD-r²SCAN": 2.23, "HISS": 2.23, "r²SCAN": 1.95}, {"member": "Si_Al–Zr_Al", "note": "+1 is never the stable charge. Its own record has further notes.", "HSE06": 1.17, "r²SCAN": 1.15}, {"member": "La_Al–Si_Al", "note": "Its own record has further notes. r²SCAN's rests on an extended curve.", "HSE06": 1.34, "DD-r²SCAN": 1.68, "HISS": 1.66, "r²SCAN": 0.72}]}, {"quantity": "the classical barrier to capturing an electron, in eV, where the level is in the gap and the curves give one under 2.5", "methods_and_checks": ["DFT, in supercells of 120 to 224 sites, with the screened hybrid HSE06, r²SCAN with 1/ε∞ of exact exchange (DD-r²SCAN), the middle-range hybrid HISS and plain r²SCAN. Each has its own band edges and its own curves, along the line between the two charges' minima. A small v is a vacancy. These missed their lab check: half of 16 in HSE06 were 0.12 to 2.3 eV where the measured activation energy is under 0.09, so a high one doesn't show that the real capture is slow."], "members": [{"member": "Si_Al–v_Al", "note": "Its own record has further notes. HSE06's is 0.6 to 0.9, by where the extension begins. In HSE06 the range of the electron's barrier includes an extension from a point at which two orbitals seem to mix, which tends to be too high."}, {"member": "Si_Al–v_O", "note": "Its own record has further notes."}, {"member": "C_Al–Si_Al", "note": "Its own record has further notes. In C_Al–Si_Al(+1), C has left its site."}, {"member": "C_O–Si_Al", "note": "Its own record has further notes. HSE06's rests on an extended curve.", "HSE06": 0.01}, {"member": "N_O–Si_Al", "note": "Its own record has further notes. HSE06's, DD-r²SCAN's and HISS's rest on an extended curve."}, {"member": "Si_Al–O_i", "note": "Its own record has further notes. HSE06's is over 2.5."}, {"member": "Si_Al–Si_Al", "note": "+1 is never the stable charge. Its own record has further notes. HSE06's, DD-r²SCAN's, HISS's and r²SCAN's rest on an extended curve.", "DD-r²SCAN": 0.05}, {"member": "Ca_Al–Si_Al", "note": "Its own record has further notes. HSE06's is over 2.5."}, {"member": "Si_Al–Zn_Al", "note": "Its own record has further notes. HSE06's is over 2.5."}, {"member": "Ge_Al–Si_Al", "note": "+1 is never the stable charge. Its own record has further notes. HSE06's, DD-r²SCAN's, HISS's and r²SCAN's rest on an extended curve.", "HSE06": 0.08, "r²SCAN": 0.06}, {"member": "Si_Al–Zr_Al", "note": "+1 is never the stable charge. Its own record has further notes. HSE06's, DD-r²SCAN's, HISS's and r²SCAN's rest on an extended curve."}, {"member": "La_Al–Si_Al", "note": "Its own record has further notes. HSE06's is over 2.5."}]}, {"quantity": "the classical barrier to capturing a hole, in eV, where the level is in the gap and the curves give one under 2.5", "methods_and_checks": ["DFT, in supercells of 120 to 224 sites, with the screened hybrid HSE06, r²SCAN with 1/ε∞ of exact exchange (DD-r²SCAN), the middle-range hybrid HISS and plain r²SCAN. Each has its own band edges and its own curves, along the line between the two charges' minima. A small v is a vacancy. These missed their lab check: half of 16 in HSE06 were 0.12 to 2.3 eV where the measured activation energy is under 0.09, so a high one doesn't show that the real capture is slow."], "members": [{"member": "Si_Al–v_Al", "note": "Its own record has further notes. HSE06's, DD-r²SCAN's and HISS's rest on an extended curve."}, {"member": "Si_Al–v_O", "note": "Its own record has further notes."}, {"member": "C_Al–Si_Al", "note": "Its own record has further notes. In C_Al–Si_Al(+1), C has left its site."}, {"member": "C_O–Si_Al", "note": "Its own record has further notes.", "HSE06": 0.08, "r²SCAN": 0.01}, {"member": "N_O–Si_Al", "note": "Its own record has further notes."}, {"member": "Si_Al–O_i", "note": "Its own record has further notes. DD-r²SCAN's and r²SCAN's rest on an extended curve.", "HSE06": 0.07, "DD-r²SCAN": 0.0, "HISS": 0.03}, {"member": "Si_Al–Si_Al", "note": "+1 is never the stable charge. Its own record has further notes. HSE06's is over 2.5."}, {"member": "Ca_Al–Si_Al", "note": "Its own record has further notes. HSE06's, DD-r²SCAN's and HISS's rest on an extended curve.", "DD-r²SCAN": 0.01}, {"member": "Si_Al–Zn_Al", "note": "Its own record has further notes. In DD-r²SCAN the carrier moves to other atoms on the way to the valence band, and the curves follow it.", "HSE06": 0.09, "DD-r²SCAN": 0.0, "HISS": 0.09}, {"member": "Ge_Al–Si_Al", "note": "+1 is never the stable charge. Its own record has further notes."}, {"member": "Si_Al–Zr_Al", "note": "+1 is never the stable charge. Its own record has further notes. HSE06's is over 2.5."}, {"member": "La_Al–Si_Al", "note": "Its own record has further notes. HSE06's, DD-r²SCAN's and HISS's rest on an extended curve.", "DD-r²SCAN": 0.0, "HISS": 0.07}]}]}